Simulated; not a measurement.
{"formula": "SrPt2Sn4", "space_group": "Pnma", "property": "plasma frequency and Fermi velocity", "method": {"name": "r²SCAN", "program": "The DFT code and BoltzTraP2 26.3.1", "known_error": "In our tests on 28 metals, its plasma frequencies missed the measured ones by 13% in the median and were mostly too high, most of all in the magnets Fe and FeSn, at 1.7 and 2.6 times the measured."}, "notes": ["BoltzTraP2 interpolated the bands from 2838 irreducible k-points. The sums over the Fermi surface are at 300 K, without spin–orbit coupling. The plasma frequency is Drude's, unscreened. All electrons are taken to have one mean free path λ, which isn't calculated. Correlations that make electrons heavier are left out."], "structure": {"cell": {"a": 18.825, "b": 4.575, "c": 7.451}, "sites": [["Sr", "4c", 0.1432, 0.25, 0.0176], ["Pt", "4c", 0.2122, 0.25, 0.5338], ["Pt", "4c", 0.4671, 0.25, 0.7477], ["Sn", "4c", 0.0656, 0.25, 0.4775], ["Sn", "4c", 0.3057, 0.25, 0.235], ["Sn", "4c", 0.3185, 0.25, 0.821], ["Sn", "4c", 0.4669, 0.25, 0.3677]], "relaxed_in": "r²SCAN", "starting_structure": "a calculated one from the Alexandria database"}, "values": {"plasma_frequency_eV": 3.2, "rms_fermi_velocity_1e5_m_per_s": 4.24, "resistivity_times_mean_free_path_1e-16_ohm_m2": 24.3, "lowest_plasma_frequency_eV": 2.75, "highest_plasma_frequency_eV": 3.81, "resistivity_times_mean_free_path_along_best_axis_1e-16_ohm_m2": 18.9, "resistivity_times_mean_free_path_along_worst_axis_1e-16_ohm_m2": 29.9}, "ground_state": {"method": "r²SCAN", "program": "dft", "energy_above_hull_meV_per_atom": 24, "magnetic_order": "none"}, "notes_on_the_results": {"notes": ["The plasma frequency is 3.81 eV along b, 2.94 along c and 2.75 along a, with a root mean square of 3.20. On their own k-mesh, these sums have 0.50 states per eV and atom at the Fermi level.", "The resistivity times λ is 18.9 × 10⁻¹⁶ Ω m² along b, 26.9 along c and 29.9 along a, with a harmonic mean of 24.3."]}, "run_times": {"this_property": ["r²SCAN single point with band energies, 16 runs (28 atoms, 84 k-points): from 48 s (bands at 33 k-points) to 6.1 min (bands at 568 k-points) on 16 vCPUs (Intel Xeon), summing to 61 min.", "BoltzTraP2, band interpolation and Boltzmann transport, 6 runs (28 atoms, 11 bands): from 2 s (33 irreducible k-points) to 64 s (2,838 irreducible k-points) on 4 vCPUs, summing to 87 s.", "Together these used 16 vCPU-hours."]}}